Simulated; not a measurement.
{"formula": "AmGeF7", "space_group": "P2_1", "property": "relaxed structure and formation energy", "method": {"name": "r²SCAN", "program": "dft", "known_error": "On compounds of Pa to Cm in our tests, with or without rVV10, it missed over 50 measured formation enthalpies by 0.07 to 0.08 eV per atom and 147 volumes by 2.2% on average."}, "notes": ["DFT took every step of the relaxation. No distortion of lower symmetry was looked for, except any that an order of spins or orbitals brings, so the crystal may be unstable against one.", "The values with spin–orbit coupling rest on a further run, with no atom moved and the spins started along c. All the others leave it out. With Pa to Cm we haven't tested the coupling's effect on the formation energy against measurement, and it can differ much between functionals and between programs.", "The hull is built from a list of measured and predicted phases of these elements, in the same method. Most of those were relaxed by a learned potential and then loosely by DFT, which in a few left the potential's cell as it was.", "In our tests the cohesive energies of Th to Cm missed by up to 1 eV per atom.", "The density takes Am's mass number as 243.", "A label such as F1 counts that element's sites, in the structure's order.", "Our list of phases has no other structure of this formula, so none was compared.", "Nearly all the compounds of Am from which the hull is built are copies of like elements' compounds, so a missing competing phase is likelier than usual.", "A partly filled 5f shell has several states in r²SCAN, and a calculation can end in one that is up to 0.1 eV per atom above the lowest, with another gap and another ranking of the magnetic orders. In our tests against measurement, r²SCAN bound trivalent americium too weakly, by about 0.8 eV for each Am atom, and tetravalent by 0.4. So it can make americium divalent where it really isn't.", "The moments on americium are the spins alone, without the orbital moment. In trivalent americium, the usual kind, the orbital moment cancels the spin, so americium may really have no moment.", "Americium has no stable isotope, so this crystal is radioactive.", "Its two gaps alone don't show whether spin–orbit coupling has inverted the bands.", "With spin–orbit coupling a gap in r²SCAN is usually too narrow, unless the bands are inverted, so it needn't be nearer the real one than the gap without.", "r²SCAN can choose the wrong magnetic order, or give one to a crystal that really has none."], "caution": "Some of these results are doubtful; see the notes after them.", "structure": {"cell": {"a": 6.095, "b": 5.398, "c": 8.05, "beta": 102.1}, "sites": [["Am", "2a", 0.1599, 0, 0.1895], ["Ge", "2a", 0.3092, 0.0159, 0.7217], ["F", "2a", 0.0875, 0.6312, 0.0439], ["F", "2a", 0.0956, 0.7839, 0.7147], ["F", "2a", 0.098, 0.256, 0.695], ["F", "2a", 0.2723, 0.0002, 0.4947], ["F", "2a", 0.3495, 0.0349, 0.949], ["F", "2a", 0.4842, 0.754, 0.274], ["F", "2a", 0.4719, 0.2869, 0.2583]], "relaxed_in": "r²SCAN", "before_relaxation": {"source": "a guess, made by putting other elements into another crystal's structure, with its cell estimated from like compounds, by learned potentials and a fit to DFT's volumes", "space_group": "P2_1", "cell": {"a": 5.996, "b": 5.617, "c": 8.138, "beta": 102.4}, "sites": [["Am", "2a", 0.1607, 0, 0.1898], ["Ge", "2a", 0.3097, 0.0127, 0.7218], ["F", "2a", 0.0776, 0.6603, 0.0309], ["F", "2a", 0.0814, 0.7914, 0.7091], ["F", "2a", 0.1025, 0.2606, 0.7008], ["F", "2a", 0.2688, 0.0018, 0.4924], ["F", "2a", 0.357, 0.0278, 0.9521], ["F", "2a", 0.4666, 0.7375, 0.2744], ["F", "2a", 0.4692, 0.2781, 0.2579]]}}, "values": {"formation_energy_eV_per_atom": -3.266, "energy_above_hull_meV_per_atom": 0, "cohesive_energy_eV_per_atom": 4.64, "band_gap_eV": 0.77, "gap_is_direct": true, "least_direct_gap_eV": 0.77, "density_g_per_cm3": 5.75, "volume_Å3_per_atom": 14.39, "magnetic_order": "ferromagnetic", "kind_of_order_is_decided_in_this_method": false, "net_moment_μB_per_formula_unit": 6.0, "formation_energy_with_spin_orbit_eV_per_atom": -3.277, "band_gap_with_spin_orbit_eV": 0.43, "dimensions_of_bonding": 3, "is_polar": true, "nearest_neighbours_Å": {"Ge–F": 1.79, "Am–F": 2.26}, "neighbours": {"Am": "8 F at 2.26 to 2.46 Å", "Ge": "6 F (1 at 1.79, 4 at 1.80 and 1 at 1.81 Å) [GeF₆ octahedron]", "F1": "2 Am at 2.26 and 2.31 Å (136° apart)", "F2, F3, F4, F5, F6 and F7": "1 Ge at 1.79 to 1.81 Å and 1 Am at 2.36 to 2.46 Å"}, "lowest_mixture_of_other_formulas": [{"formula": "GeF4", "space_group": "Cmce", "share_of_atoms": 0.556, "formation_energy_eV_per_atom": -2.532, "structure_is_from": "our own calculations"}, {"formula": "AmF3", "space_group": "P6_3cm", "share_of_atoms": 0.444, "formation_energy_eV_per_atom": -4.032, "structure_is_by_analogy": true}], "energy_above_that_mixture_meV_per_atom": -68}, "notes_on_the_results": {"notes": ["Through its 8 F, Am shares corners with 2 Am and 6 Ge. Through its 6 F, Ge shares corners with 6 Am.", "The formation energy is relative to distorted double hcp Am (antiferromagnetic in r²SCAN, unlike the real metal), diamond Ge and F₂ molecules.", "The GeF₄ in the mixture lies 4 meV per atom below a measured form, which is in space group I-43m (COD 1530188).", "The relaxed crystal is itself among the listed phases, one built by analogy with a form of EuSnF₇.", "The magnetic order is undecided, since the lowest states are too close to rank with confidence.", "The band gap is direct, at Γ. Both edges of the gap belong to the majority spin. r²SCAN puts the filled 5f levels of americium too high and the empty ones too low, so the real gap may be much wider than r²SCAN's, as it was by 1.5 to 2 eV in our tests of three dioxides."]}, "run_times": {"relaxation_and_ground_state": ["r²SCAN single point, 4 runs (18 atoms, spin-polarised): from 96 s (48 k-points, light settings) to 2.9 min (36 k-points) on 4 vCPUs (Intel Xeon), summing to 8.0 min.", "r²SCAN single point, 12 runs (spin-polarised): from 30 s (36 atoms, 24 k-points, light settings) to 2.8 min (36 atoms, 72 k-points) on 16 vCPUs, summing to 17 min.", "r²SCAN relaxation (18 atoms, 72 k-points, spin-polarised, 14 steps): 4.2 min on 16 vCPUs (AMD EPYC).", "r²SCAN single point with band energies, 3 runs (18 atoms, spin-polarised): from 70 s (48 k-points, bands at 13 k-points) to 3.1 min (144 k-points, bands at 5 k-points) on 16 vCPUs (Intel Xeon), summing to 7.3 min.", "r²SCAN+SOC single point with band energies, 2 runs (18 atoms, 48 k-points): 2.5 min (bands at 13 k-points) and 23 min (with a search for the band edges over many further k-points) on 16 vCPUs.", "Together these used 15 vCPU-hours."]}}